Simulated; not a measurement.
{"formula": "Tl2HgUCl6", "space_group": "P1", "property": "refractive index and optical absorption", "method": {"name": "r²SCAN+U by independent particles, moved to HSE06's gap, without excitons, local fields, phonons or spin–orbit coupling", "program": "dft", "known_error": "We have no test on magnets, and in our tests on 54 other crystals with direct gaps over 1.2 eV, it missed the refractive index measured below the gap by 3% on average."}, "notes": ["Spin–orbit coupling, which is left out, splits a partly filled f shell, and may change the gap and this spectrum markedly.", "The onsets share the error of HSE06's gap. We have no test on such magnets, and in our tests on four magnetic dioxides of actinides HSE06 missed the measured gap by 0.3 eV on average.", "Coordinates of k are in the reciprocal axes of the conventional cell.", "The remaining notes are on the crystal's structure and ground state.", "The ground state's moments on uranium are the spins alone, without the orbital moments that spin–orbit coupling brings. The real moments on uranium, and their order, may be quite different, or they may vanish.", "An order of f orbitals can distort a crystal far more here than it really does.", "In our tests on UO₂, CeO₂ and CeF₃, the gap in r²SCAN+U was about 1 to 3 eV too narrow (against the measured gaps in Chen and Kaltsoyannis, J. Phys. Chem. C 126, 11426, 2022; Lukens et al., Chemical Science, 2023; and Itoh et al., Journal of Luminescence, 2009).", "With spin–orbit coupling a gap in r²SCAN+U is usually too narrow, so it needn't be nearer the real one than the gap without.", "r²SCAN+U can choose the wrong magnetic order, or give one to a crystal that really has none."], "caution": "The crystal's structure or ground state is in some doubt; see the notes after the results.", "structure": {"cell": {"a": 7.297, "b": 7.462, "c": 8.415, "alpha": 67.25, "beta": 67.31, "gamma": 68.4}, "sites": [["Tl", "1a", 0, 0, 0], ["Tl", "1a", 0.4014, 0.4424, 0.5947], ["Hg", "1a", 0.155, 0.1486, 0.5293], ["U", "1a", 0.6363, 0.6237, 0.0425], ["Cl", "1a", 0.0224, 0.6496, 0.8674], ["Cl", "1a", 0.2489, 0.6192, 0.2315], ["Cl", "1a", 0.4995, 0.9697, 0.8246], ["Cl", "1a", 0.6268, 0.8039, 0.2601], ["Cl", "1a", 0.6657, 0.4213, 0.8351], ["Cl", "1a", 0.7586, 0.2801, 0.2729]], "relaxed_in": "r²SCAN+U (U = 1 eV on uranium)", "starting_structure": "a calculated one from the Alexandria database"}, "values": {"refractive_index_at_long_wavelengths": 1.8, "electronic_permittivity": 3.23, "refractive_index_at_589_nm": 1.84, "refractive_index_at_589_nm_by_polarisation": {"at 21° from a": 1.82, "at 10° from b": 1.84, "nearly perpendicular to the ab plane": 1.87}, "birefringence_at_long_wavelengths": 0.039, "birefringence_at_589_nm": 0.046, "abbe_number": 24, "onset_of_direct_absorption_at_1_per_μm_eV": 3.45, "onset_above_band_gap_eV": 0.5, "onset_of_direct_absorption_at_10_per_μm_eV": 5.06, "direct_absorption_at_589_nm_per_μm": 0, "efficiency_of_an_ideal_solar_cell_0.5_μm_thick_by_direct_absorption_percent": 0.9}, "ground_state": {"method": "r²SCAN+U", "program": "dft", "energy_above_hull_meV_per_atom": 54, "magnetic_order": "ferromagnetic", "kind_of_order_is_decided_in_this_method": false}, "notes_on_the_results": {"notes": ["Every transition is moved up by 1.24 eV, which makes the least direct gap 2.97 eV, as in HSE06. That is also its band gap, to within 0.02 eV.", "The transition across r²SCAN+U's least direct gap, at a point near k = (0.22, 0.16, 0), is forbidden or nearly so: its Kane energy 2|p|²/m is under 0.01 eV. The first transition at that point whose mean Kane energy is 1 eV or more lies 2.65 eV higher.", "Direct absorption that is under 1 per μm, but can still matter in a thick piece, begins at the least direct gap of 2.97 eV.", "Some polarisation reaches 1 per μm at 3.41 eV, and at 3.49 eV all of them do, a spread of 0.08 eV. The first polarisation lies at 11° from c and the last at 44° from b, 87° apart.", "Up to 10 eV, the mean ε₂, smoothed by 0.1 eV, has a peak of 5.7 at 7.7 eV.", "Sunlight (AM1.5G) offers 2.1 mA/cm² above the band gap of 2.95 eV, of which a film 500 nm thick on a mirror, with no reflection at its front, absorbs 0.4. With only the radiative loss of a perfect absorber with that gap, a film's efficiency would be 0.9%.", "In a magnet one shift for all transitions is crude, and those within an ion's own shell, which colour many such crystals, are missing. With Tl and uranium, spin–orbit coupling could lower the edge by anything from almost nothing to about 1.2 eV, and no value from this spectrum is corrected for that. If p, d or f levels of Tl, Hg and uranium form a band edge, spin–orbit coupling mixes them, which can brighten a weak or forbidden transition, though not one that parity forbids, and can shrink the spread between polarisations. r²SCAN+U misplaces the f levels of uranium, so the transitions from or to them are unreliable.", "The remaining notes are on the crystal's structure and ground state.", "The crystal's relaxation moved far from the starting structure.", "The crystal's relaxation began in space group R3 with 10 atoms in the primitive cell, and didn't keep that symmetry.", "The magnetic order is undecided, since the lowest states are too close to rank with confidence. The spins lie 7.3 Å or more apart and hardly couple, so they would be paramagnetic at all but the lowest temperatures."]}, "run_times": {"this_property": ["HSE06 single point with band energies, 2 runs (10 atoms, 3×3×3 k-mesh, bands at 11 k-points, spin-polarised): 36 to 54 min each on 16 vCPUs (Intel Xeon).", "PBEsol+U single point, with its SCF unconverged (10 atoms, 8 k-points, spin-polarised): 98 s on 4 vCPUs (Intel Xeon).", "PBEsol+U single point, 2 runs (10 atoms, 8 k-points, spin-polarised): 21 s to 3.0 min each on 4 vCPUs (Intel Xeon).", "PBEsol+U search for the lowest filling of the orbitals (10 atoms, 8 k-points, spin-polarised, light settings): 4.4 min on 4 vCPUs (Intel Xeon).", "r²SCAN+U single point with independent-particle optics, 2 runs (10 atoms, 5×5×5 k-mesh, spin-polarised): 5.2 min (1 k-point for the optics, 34 empty bands) and 27 min (76 empty bands, k·p interpolation between the k-points) on 16 vCPUs (Intel Xeon).", "Together these used 33 vCPU-hours."]}}